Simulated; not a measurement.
{"title": "Later ligand exchange, on hydroxylated anatase TiO₂(001), with 4.7 terminal OH per nm²: first TiCl₄ binds at O–H and loses Cl as HCl; and in this step the grafted group loses Cl as HCl to another O–H", "sort": "later ligand exchange", "process": "Steps of this sort occur in a precursor's half-cycle of atomic layer deposition. These molecules and this surface are one of many combinations that were calculated for comparison, and need not be a working process.", "equation": "O–H* + O–TiCl₃* → (O)₂TiCl₂* + HCl", "notation": "A star marks what is bound to the surface. The atoms before a grafted atom count the surface's hydrogens that its ligands have taken, and it may be bonded to more.", "surface": "hydroxylated anatase TiO₂(001), with 4.7 terminal OH per nm², carrying the product of O–H* + TiCl₄ → O–TiCl₃* + HCl. Its Ti atom is bonded to one O and one OH of the face's own", "molecules": ["TiCl₄, titanium tetrachloride", "HCl, hydrogen chloride"], "series": [{"series": "on several surfaces: first TiCl₄ binds at X–H and loses Cl as HCl; and in this step the grafted group loses Cl as HCl to another X–H", "what_changes": "the surface", "here": "hydroxylated anatase TiO₂(001), with 4.7 terminal OH per nm²"}, {"series": "on hydroxylated anatase TiO₂(001), with 4.7 terminal OH per nm²: first TiL₄ binds at O–H and loses L as HL; and in this step the grafted group loses L as HL to another O–H", "what_changes": "the ligand L", "here": "Cl"}, {"series": "on hydroxylated anatase TiO₂(001), with 4.7 terminal OH per nm²: TiCl₄ loses one Cl after another, the first as it arrives from the gas", "what_changes": "the number of ligands already lost", "here": 1}], "method": {"slab": "The slab was cut from the bulk crystal, with 4 trilayers, of which the lowest 2 are held. Split water has opened every third row of its Ti–O–Ti bridges, at places that were sought with the learned potential PET-MAD and ranked in r²SCAN+rVV10. Its back has the same ending, which is held too. The cell has r²SCAN+rVV10's own lattice constants. The spacing of the opened rows is this cell's, and the slab leaves out the real clean face's reconstruction. One OH in six gives no hydrogen bond. For this record DFT relaxed all but the 63 held atoms of the slab's 129 (Ti₃₇H₁₁O₇₈Cl₃), in a periodic cell of 11.33 by 11.33 Å at 90° (1.28 nm²) that is 27.5 Å high.", "dft": "Plane-wave PAW DFT in our DFT code, with a cutoff of 540 eV (around which the plane waves fade out), a 2×2 mesh of k-points shifted from Γ by 0.5 and 0.5 of a step, Gaussian smearing of 0.01 eV and a dipole correction. Each gas is one molecule in a box, at the same cutoff. Structures were converged on r²SCAN+rVV10's own forces, to 0.03 eV/Å unless a doubt says otherwise, by our optimiser, in which a learned potential only chooses the next point. Each energy is then a single point with a search for lower electronic states, magnetic ones included. The values in HSE06-D3(BJ), rev-vdW-DF2, RPBE and ωB97M-V are such single points on r²SCAN+rVV10's structures, and not those methods' own minima or saddles. RPBE has no dispersion term, so can put a state that dispersion binds, as it does a large adsorbed molecule, far too high.", "search": "Paths were searched with the potential PET-MAD (PET-MAD-S 1.6, learned from r²SCAN without spin), with D3(BJ) added. From 27 choices of reacting atoms it relaxed 198 poses with the bonds half made, tried to climb from 32 of them to saddles, and drove the bonds from 20 other starts, and found 35 paths, repeats included. The choices were of these sorts: at an OH bonded to two Ti, with that group's own hydrogen; at an OH bonded to one Ti, with that group's own hydrogen; at an OH bonded to one Ti, with the proton of a neighbour, an OH bonded to one Ti; at an O atom bonded to three Ti, with the proton of a neighbour, an OH bonded to one Ti. A second learned potential made 188 further searches for saddles. 8 of the lowest paths were then tried in DFT. The record gives one that runs downhill from the gas if there is one, and otherwise the lowest, preferring those without side reactions. Each saddle has a negative curvature in DFT, and was followed down on both sides. A lower path, or another reaction altogether, may exist.", "zero_point_terms": "They are harmonic, from the vibrations of 8 atoms at and around the reacting bonds, with all the others held. Each is for r²SCAN+rVV10's own states, and needn't suit a method whose value is between others.", "warnings": "The optimiser's points go through the program's interface for dynamics, which can warn of a trajectory's energy whenever the search jumps to an unrelated structure. A real change of electronic state at a given structure shows against its single point, and is then listed as a doubt."}, "known_errors": ["This sort of step missed our check against measurements. Against 4 measured apparent activation energies, of silanes with silica's OH and of water with Al–CH₃, with zero-point terms added, r²SCAN+rVV10 was off by 0.27 eV on average (31% of their mean size), and too low in 2. On the same structures the error was 0.26 eV (30%) in HSE06-D3(BJ), 0.28 eV (33%) in rev-vdW-DF2, 0.48 eV (56%) in RPBE. Of 5 differences over 0.3 eV between those cases, r²SCAN+rVV10 had the right sign in 3, and was off by 0.45 eV (55%) on average. One reference was measured in supercritical CO₂, and one is our slope through two measured rates. No barrier of a metal precursor, or on a nitride, was checked. As a rough test of energies, one molecule's ligand exchanges in r²SCAN+rVV10 released this share of a whole cycle's measured heat, which includes the film's condensation: 72% for Al₂O₃.", "In 97 random steps of this kind, searched with one potential, a second search with twice the tries found a path more than 0.1 eV lower, or one with no barrier, in 16, where barriers averaged 0.9 eV. Three slower ones hadn't ended, and neither search can find a mechanism that wasn't among its routes.", "On our structures, mostly of non-metals, VASP's single points repeated 133 of r²SCAN+rVV10's barriers to 0.008 eV on average (1% of their mean size), and 159 reaction energies to 0.012 eV (1%). A finer k-mesh moved such values by under 0.01 eV on average (under 1%), and by 0.17 eV at most.", "Energies are electronic ones, extrapolated to no smearing, with no zero-point, thermal or entropy terms and no spin–orbit coupling. They hold for this slab and coverage, and the slab's size wasn't varied for this case."], "reacting_bonds": {"site_and_mechanism": "at an OH bonded to two Ti, with that group's own hydrogen", "bonds_to_form": ["H125–Cl127"], "bonds_to_break": ["O122–H125"], "bonds_free_to_break_or_stay": ["Ti126–Cl127"]}, "outcome": "One saddle was found on the path.", "values": [{"quantity": "barrier", "definition": "The energy of the saddle less that of the surface before the step. The path itself starts 0.13 eV above the latter, and no barrier between those two was calculated.", "eV": {"r²SCAN+rVV10": 0.55, "HSE06-D3(BJ)": 0.47, "rev-vdW-DF2": 0.38, "RPBE": -0.07, "ωB97M-V": 0.69}, "agreement": "The slab's 4 methods with dispersion span 0.31 eV, or 56% of r²SCAN+rVV10's value. RPBE, without dispersion, has the opposite sign to r²SCAN+rVV10.", "zero_point_term_to_add_eV": {"r²SCAN+rVV10": -0.15}}, {"quantity": "reverse barrier", "definition": "The energy of the saddle less that of the path's end.", "eV": {"r²SCAN+rVV10": 0.33, "HSE06-D3(BJ)": 0.42, "rev-vdW-DF2": 0.34, "RPBE": 0.43, "ωB97M-V": 0.55}, "agreement": "The slab's 4 methods with dispersion span 0.22 eV, or 67% of r²SCAN+rVV10's value.", "zero_point_term_to_add_eV": {"r²SCAN+rVV10": -0.06}}, {"quantity": "largest rise", "definition": "Each method's own largest rise from one state to a later one, between the reactants and the products, among the states that it calculated. In r²SCAN+rVV10 it's from the surface before the step to the saddle.", "eV": {"r²SCAN+rVV10": 0.55, "HSE06-D3(BJ)": 0.47, "rev-vdW-DF2": 0.38, "RPBE": 0.0, "ωB97M-V": 0.69}, "agreement": "The slab's 4 methods with dispersion span 0.31 eV, or 56% of r²SCAN+rVV10's value.", "zero_point_term_to_add_eV": {"r²SCAN+rVV10": -0.15}}, {"quantity": "reaction energy", "definition": "The energy of the products apart less that of the surface before the step. It's negative where the step releases energy. The surface after was relaxed from this path's end, and may not be in its lowest form.", "eV": {"r²SCAN+rVV10": 0.46, "HSE06-D3(BJ)": 0.33, "rev-vdW-DF2": 0.25, "RPBE": -0.58, "ωB97M-V": 0.36}, "agreement": "The slab's 4 methods with dispersion agree on the sign, and span 0.21 eV, or 46% of r²SCAN+rVV10's value. RPBE, without dispersion, has the opposite sign to r²SCAN+rVV10.", "zero_point_term_to_add_eV": {"r²SCAN+rVV10": -0.15}}, {"quantity": "reaction energy before anything leaves", "definition": "The energy of the path's end less that of the surface before the step.", "eV": {"r²SCAN+rVV10": 0.21, "HSE06-D3(BJ)": 0.05, "rev-vdW-DF2": 0.04, "RPBE": -0.5, "ωB97M-V": 0.13}, "agreement": "The slab's 4 methods with dispersion agree on the sign, and span 0.17 eV, or 81% of r²SCAN+rVV10's value. RPBE, without dispersion, has the opposite sign to r²SCAN+rVV10.", "zero_point_term_to_add_eV": {"r²SCAN+rVV10": -0.1}}, {"quantity": "desorption energy of what leaves", "definition": "The energy of the products apart less that of the path's end. It includes the surface's relaxation afterwards, and no barrier to it was searched for.", "eV": {"r²SCAN+rVV10": 0.25, "HSE06-D3(BJ)": 0.28, "rev-vdW-DF2": 0.21, "RPBE": -0.08, "ωB97M-V": 0.23}, "agreement": "The slab's 4 methods with dispersion agree on the sign, and span 0.07 eV, or 28% of r²SCAN+rVV10's value. RPBE, without dispersion, has the opposite sign to r²SCAN+rVV10.", "zero_point_term_to_add_eV": {"r²SCAN+rVV10": -0.05}}], "rate_constants": {"about": "log₁₀ of rates in s⁻¹ over one saddle at one site, by harmonic transition-state theory. Each takes its method's energies, and r²SCAN+rVV10's quantum vibrations of the atoms that the zero-point terms cover, with those under 50 cm⁻¹ raised to that. The spread is that of the methods with dispersion. It isn't the whole error, since tunnelling, other paths, anharmonic motion and the other atoms' entropy are left out. None is given where a barrier is too low for the theory, or from a molecule that the method binds by under 3kT. They haven't been checked against measurements, and aren't rates of growth or etching.", "tables": [{"of": "From the surface before the step over the saddle.", "rates": [{"celsius": 100, "log10_per_second": {"r²SCAN+rVV10": 7.4, "HSE06-D3(BJ)": 8.4, "rev-vdW-DF2": 9.6, "RPBE": null, "ωB97M-V": 5.5}, "spread_in_decades": 4.1}, {"celsius": 200, "log10_per_second": {"r²SCAN+rVV10": 8.6, "HSE06-D3(BJ)": 9.4, "rev-vdW-DF2": 10.3, "RPBE": null, "ωB97M-V": 7.1}, "spread_in_decades": 3.2}, {"celsius": 300, "log10_per_second": {"r²SCAN+rVV10": 9.3, "HSE06-D3(BJ)": 10.0, "rev-vdW-DF2": 10.8, "RPBE": null, "ωB97M-V": 8.1}, "spread_in_decades": 2.7}, {"celsius": 400, "log10_per_second": {"r²SCAN+rVV10": 9.9, "HSE06-D3(BJ)": 10.4, "rev-vdW-DF2": 11.1, "RPBE": null, "ωB97M-V": 8.8}, "spread_in_decades": 2.3}]}, {"of": "Backwards from the path's end over the saddle. The molecule can desorb instead, so this doesn't rank gases by how readily they react.", "rates": [{"celsius": 100, "log10_per_second": {"r²SCAN+rVV10": 7.9, "HSE06-D3(BJ)": 6.8, "rev-vdW-DF2": 7.8, "RPBE": null, "ωB97M-V": 5.0}, "spread_in_decades": 2.9}, {"celsius": 200, "log10_per_second": {"r²SCAN+rVV10": 8.7, "HSE06-D3(BJ)": 7.8, "rev-vdW-DF2": 8.6, "RPBE": null, "ωB97M-V": 6.4}, "spread_in_decades": 2.3}, {"celsius": 300, "log10_per_second": {"r²SCAN+rVV10": 9.2, "HSE06-D3(BJ)": 8.4, "rev-vdW-DF2": 9.1, "RPBE": null, "ωB97M-V": 7.3}, "spread_in_decades": 1.9}, {"celsius": 400, "log10_per_second": {"r²SCAN+rVV10": 9.5, "HSE06-D3(BJ)": 8.9, "rev-vdW-DF2": null, "RPBE": null, "ωB97M-V": 7.9}}]}]}, "notes": ["A separate search over sites and conformers found no product of this equation alone that lies more than 0.05 eV below this path's."], "states": {"about": "All of these are r²SCAN+rVV10's, unless a key names another method. An atom's number is its place in the cell, and a bonded neighbour is any atom within about 1.3 times the sum of the covalent radii, which at a saddle can be a mere contact. Energies count from the surface before the step, with any arriving gas far away. An imaginary wavenumber is from DFT's curvature along a direction that the optimiser's model gave, so its size is a lower limit. Stiff vibrations are the harmonic ones above 1300 cm⁻¹, of the atoms around the reacting bonds alone. A slab's gap and edges are those of the whole thin slab at its k-points, surface states and underside included, so they aren't the material's own. Those points omit Γ, so they can overstate even the slab's gap, and serve only to compare states. Where a molecule has no bound empty level, its LUMO is a state of its box. The dipole is the whole cell's, and is positive where its positive end is on top.", "in_order": [{"state": "the surface before the step", "is": "a minimum", "energy_eV": 0.0, "lengths_Å": {"H125–Cl127": 3.43, "O122–H125": 0.96, "Ti126–Cl127": 2.19}, "stiff_vibrations_per_cm": [3822], "bonded_neighbours_Å": {"O122": "H125 0.96, Ti106 1.96, Ti126 1.98", "H125": "O122 0.96", "Ti126": "O116 1.81, O122 1.98, Cl127 2.19, Cl129 2.25, Cl128 2.34", "Cl127": "Ti126 2.19"}, "bader_charges_e": {"O122": -1.21, "H125": 0.62, "Ti126": 2.17, "Cl127": -0.52}, "gap_eV": {"r²SCAN+rVV10": 2.81, "HSE06-D3(BJ)": 3.82}, "band_edges_from_the_vacuum_eV": {"r²SCAN+rVV10": {"highest_filled": -8.02, "lowest_empty": -5.21}, "HSE06-D3(BJ)": {"highest_filled": -8.66, "lowest_empty": -4.83}}, "dipole_e_Å": -0.21}, {"state": "the path's start", "is": "a minimum", "energy_eV": 0.13, "lengths_Å": {"H125–Cl127": 2.23, "O122–H125": 0.98, "Ti126–Cl127": 2.3}, "other_bonds_since_the_reactants": "Ti105–Cl128 parted"}, {"state": "the saddle", "is": "a saddle", "energy_eV": 0.55, "lengths_Å": {"H125–Cl127": 1.47, "O122–H125": 1.29, "Ti126–Cl127": 2.68}, "angles_deg": {"O122–H125–Cl127": 149, "Ti126–Cl127–H125": 56}, "imaginary_wavenumber_per_cm": 565, "stiff_vibrations_per_cm": [1382], "bonded_neighbours_Å": {"O122": "Ti106 1.85, Ti126 1.89", "H125": "Cl127 1.47", "Ti126": "O116 1.76, O122 1.89, Cl128 2.23, Cl129 2.23, Cl127 2.68", "Cl127": "H125 1.47, Ti126 2.68"}, "bader_charges_e": {"O122": -1.16, "H125": 0.5, "Ti126": 2.19, "Cl127": -0.54}, "gap_eV": {"r²SCAN+rVV10": 2.76, "HSE06-D3(BJ)": 3.79}, "dipole_e_Å": -0.38, "other_bonds_since_the_reactants": "Ti105–Cl128 parted"}, {"state": "the path's end", "is": "a minimum", "energy_eV": 0.21, "lengths_Å": {"H125–Cl127": 1.29, "O122–H125": 2.71, "Ti126–Cl127": 3.6}, "stiff_vibrations_per_cm": [2774], "bonded_neighbours_Å": {"O122": "Ti126 1.78, Ti106 1.80", "H125": "Cl127 1.29", "Ti126": "O116 1.76, O122 1.78, Cl129 2.22, Cl128 2.22", "Cl127": "H125 1.29"}, "bader_charges_e": {"O122": -1.09, "H125": 0.34, "Ti126": 2.18, "Cl127": -0.35}, "gap_eV": {"r²SCAN+rVV10": 3.01, "HSE06-D3(BJ)": 4.07}, "dipole_e_Å": -0.32, "other_bonds_since_the_reactants": "Ti105–Cl128 parted"}, {"state": "the surface after the step", "is": "a minimum", "bonded_neighbours_Å": {"O122": "Ti126 1.76, Ti106 1.82", "Ti126": "O116 1.76, O122 1.76, Cl128 2.22, Cl129 2.22"}, "bader_charges_e": {"O122": -1.09, "Ti126": 2.17}, "gap_eV": {"r²SCAN+rVV10": 3.08, "HSE06-D3(BJ)": 4.2}, "band_edges_from_the_vacuum_eV": {"r²SCAN+rVV10": {"highest_filled": -8.23, "lowest_empty": -5.15}, "HSE06-D3(BJ)": {"highest_filled": -8.99, "lowest_empty": -4.79}}, "dipole_e_Å": -0.17, "other_bonds_since_the_reactants": "Ti105–Cl128 parted"}, {"state": "the leaving gas", "is": "a molecule of HCl", "lengths_Å": {"H125–Cl127": 1.28}, "stiff_vibrations_per_cm": [2971], "bonded_neighbours_Å": {"H125": "Cl127 1.28", "Cl127": "H125 1.28"}, "bader_charges_e": {"H125": 0.29, "Cl127": -0.29}, "homo_lumo_gap_eV": {"r²SCAN+rVV10": 7.77, "HSE06-D3(BJ)": 8.29}}]}, "structures": {"about": "Positions in Å of the reacting groups and the atoms that hold them, with the vacuum along +z. The slab is periodic in its plane, so two bonded atoms may be printed a cell apart. The minima and saddles are r²SCAN+rVV10's.", "the path's start": "Ti106 11.32 1.42 15.48; O116 11.32 4.74 16.77; O122 11.32 2.27 17.24; H125 11.32 1.56 17.91; Ti126 11.32 3.94 18.41; Cl127 11.31 2.30 20.01; Cl128 9.57 5.03 19.27; Cl129 13.08 5.02 19.27", "the saddle": "Ti106 11.32 1.39 15.49; O116 11.32 4.91 16.94; O122 11.32 2.28 17.12; H125 11.32 1.55 18.20; Ti126 11.32 3.78 18.28; Cl127 11.32 1.49 19.67; Cl128 9.50 4.42 19.39; Cl129 13.14 4.42 19.39", "the path's end": "Ti106 11.32 1.37 15.46; O116 11.33 5.16 17.12; O122 11.31 2.44 16.91; H125 11.26 0.03 18.15; Ti126 11.32 3.73 18.14; Cl127 11.22 0.35 19.40; Cl128 9.47 3.83 19.37; Cl129 13.15 3.80 19.38"}, "run_times": ["search for the lowest product with the learned potential PET-MAD and D3(BJ), 2 runs (129 to 131 atoms): 765 to 958 s each on 16 vCPUs (AMD EPYC).", "first guesses at the step's saddles with the learned potential PET-MAD and D3(BJ), 2 runs (129 to 131 atoms): 364 to 884 s each on 16 vCPUs (AMD EPYC, Intel Xeon).", "relaxations with a learned potential, and not DFT, 2 runs (127 to 129 atoms): 12 to 53 s each on one shared H100.", "checks of the proposed structures with the learned potential PET-MAD and D3(BJ), 3 runs (129 to 131 atoms): 95 to 178 s each on 8 vCPUs (AMD EPYC, Intel Xeon).", "r²SCAN+rVV10 relaxation in our DFT code, with the learned potential PET-MAD choosing the steps, 12 runs (126 to 129 atoms): 73 to 328 s each on 16 vCPUs (AMD EPYC).", "r²SCAN+rVV10 single point in our DFT code, with a search for lower electronic states, 17 runs (126 to 129 atoms): 206 to 466 s each on 16 vCPUs (AMD EPYC, Intel Xeon).", "r²SCAN+rVV10 relaxation of a molecule in our DFT code, with the learned potential PET-MAD choosing the steps, 2 runs (2 to 5 atoms): 11 to 19 s each on 8 vCPUs (AMD EPYC).", "r²SCAN+rVV10 single point of a molecule in our DFT code, with a search for lower electronic states, 2 runs (2 to 5 atoms): 12 to 27 s each on 8 vCPUs (AMD EPYC).", "search for the step's paths with the learned potential PET-MAD and D3(BJ) (129 atoms): 4,559 s on 16 vCPUs (AMD EPYC).", "searches for saddles and their ends with a learned potential, and not DFT, 3 runs (129 atoms): 35 to 343 s each on one shared H100.", "turning groups about their bonds, with no energies: 2 s on 4 vCPUs (AMD EPYC).", "r²SCAN+rVV10 search for saddles and their ends in our DFT code, with the learned potential PET-MAD choosing the steps (129 atoms): 3,388 s on 16 vCPUs (AMD EPYC).", "rev-vdW-DF2 single point of a molecule in our DFT code, with a search for lower electronic states (2 atoms): 10 s on 8 vCPUs (AMD EPYC).", "RPBE single point of a molecule in our DFT code, with a search for lower electronic states (2 atoms): 6 s on 8 vCPUs (AMD EPYC).", "HSE06-D3(BJ) single point of a molecule in our DFT code, with a search for lower electronic states (2 atoms): 9 s on 8 vCPUs (AMD EPYC).", "ωB97M-V single point of a molecule in our DFT code, with a search for lower electronic states (2 atoms): 24 s on 8 vCPUs (AMD EPYC).", "rev-vdW-DF2 single point in our DFT code, with a search for lower electronic states (129 atoms): 104 s on 16 vCPUs (AMD EPYC).", "RPBE single point in our DFT code, with a search for lower electronic states (129 atoms): 93 s on 16 vCPUs (AMD EPYC).", "HSE06-D3(BJ) single point in our DFT code, with a search for lower electronic states (129 atoms): 32 s on one H200.", "ωB97M-V single point in our DFT code, with a search for lower electronic states (129 atoms): 91 s on one H200.", "rev-vdW-DF2 single points on 3 structures in our DFT code, with a search for lower electronic states (129 atoms): 386 s on 16 vCPUs (AMD EPYC).", "RPBE single points on 3 structures in our DFT code, with a search for lower electronic states (129 atoms): 438 s on 16 vCPUs (AMD EPYC).", "HSE06-D3(BJ) single points on 3 structures in our DFT code, with a search for lower electronic states (129 atoms): 90 s on one H200.", "ωB97M-V single points on 3 structures in our DFT code, with a search for lower electronic states (129 atoms): 258 s on one H200.", "r²SCAN+rVV10 force constants by finite differences in our DFT code, 4 runs (127 to 129 atoms): 766 to 1,075 s each on 16 vCPUs (AMD EPYC).", "r²SCAN+rVV10 force constants by finite differences in our DFT code (2 atoms): 21 s on 8 vCPUs (AMD EPYC)."]}